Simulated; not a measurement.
{"formula": "YPd5Ga2", "space_group": "I4/mmm", "property": "orbital make-up of the electronic states", "method": {"name": "r²SCAN, with Löwdin's projections of the states", "program": "our DFT code", "known_error": "In our tests on 61 crystals, our DFT code and VASP agreed within 0.05 eV on a centre and 1 point on a share nine times in ten, but another choice of orbitals often changes a share by 10 to 60% of itself, and typically moves a centre by 0.1 eV, or by 0.3 for an early metal's d and 0.7 for a metal's p."}, "notes": ["Our DFT code projects the states on free atoms' orbitals, made orthogonal by Löwdin's method, and our own script averages over energy, so counts and shares are approximate.", "A shell's centre is the mean energy of the middle 80% of its filled states, over all its element's atoms, and its marks are the means around their 10% and 90% points. Its count includes its share of the bonds, so a formally empty shell has one too.", "Energies are from the Fermi level, and states are counted down to −12 eV, or −17 for Y 4d, Ga 4s and Ga 4p. A shell may have gaps between its marks, so its centre is a mean and needn't be a level. Weight in a distant band can pull a mark far out, and the centre too.", "Densities of states are of both spins, and are converged to about 5%, except beside narrow peaks and in dips. Those at the Fermi level are averaged over about 0.1 eV, so beside a steep edge they take in its tail.", "The rest of the states lies in shells that aren't named, such as most elements' outer s, or in no orbital, as between the atoms. Most metals' empty p shells aren't projected on, so their neighbours' counts and shares take in part of that weight.", "The d shell of Y is wide enough to take in part of the neighbours' states, so its weight in the filled states and at the Fermi level can be too high."], "structure": {"cell": {"a": 4.124, "c": 14.904}, "sites": [["Y", "2a", 0, 0, 0], ["Pd", "2b", 0, 0, 0.5], ["Pd", "8g", 0, 0.5, 0.1433], ["Ga", "4e", 0, 0, 0.2542]], "relaxed_in": "r²SCAN", "starting_structure": "a calculated one, made by putting other elements into a structure from the Materials Project or the Crystallography Open Database and relaxing it with the learned potential PET-OMat"}, "values": {"filled_shells": {"Y 4d": {"electrons_per_atom": 1.9, "centre_eV": -2.86, "lower_mark_eV": -4.8, "upper_mark_eV": -0.5}, "Pd 4d": {"electrons_per_atom": 9.3, "centre_eV": -3.28, "lower_mark_eV": -4.9, "upper_mark_eV": -1.8}, "Ga 4s": {"electrons_per_atom": 1.0, "centre_eV": -7.52, "lower_mark_eV": -10.1, "upper_mark_eV": -2.2}, "Ga 4p": {"electrons_per_atom": 2.2, "centre_eV": -4.21, "lower_mark_eV": -8.2, "upper_mark_eV": -0.6}}, "states_at_the_fermi_level_per_eV_per_atom": 0.24, "mean_states_per_eV_per_atom_in_ranges_from_the_fermi_level": {"−1.5 to 0 eV": 0.42, "−0.3 to 0 eV": 0.32, "0 to 0.3 eV": 0.21, "0 to 1.5 eV": 0.27}, "shares_at_the_fermi_level_percent": {"Pd 4d": 40, "Ga 4p": 27, "Y 4d": 13, "Ga 4s": 3, "the rest": 17}, "states_at_the_fermi_level_per_eV_per_atom_of_its_element": {"Y 4d": 0.24, "Pd 4d": 0.15, "Ga 4s": 0.033, "Ga 4p": 0.26}}, "ground_state": {"method": "r²SCAN", "program": "our DFT code", "energy_above_hull_meV_per_atom": 10, "magnetic_order": "none"}, "notes_on_the_results": {"notes": ["Within 1.5 eV of the Fermi level the density of states, per eV and atom and averaged over about 0.1 eV, is highest (1.10) at the lower end of that range. Within 1.5 eV of the Fermi level it is lowest (0.21) at +0.20 eV."]}, "run_times": {"this_property": ["Our DFT code, r²SCAN single point with density of states (8 atoms, 9×9×9 k-mesh, 17×17×17 k-mesh for the density of states): 22 s on 16 vCPUs (AMD EPYC)."]}}